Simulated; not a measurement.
{"material": "amorphous SiO₂/largely crystalline HfO₂ with an oxide layer of 75% U and 25% Be", "family": "dipole layers between amorphous silica and largely crystalline hafnia", "design": {"dopant": "Be", "codopant": "U", "share": 75}, "added_cations_1e14_per_cm2": {"Be": 1.81, "U": 5.44}, "method": "Learned potentials made this structure. NEP89 quenched the two films, and PET-MAD relaxed them, and then, with every mass set to 25 u, melted the middle of the stack at 5000 K, held it at 3200 K for 4.5 ps, cooled it to 1400 K in 9 ps and then to 100 K, and relaxed it. r²SCAN at 500 eV (PAW, Γ point, dipole correction) then relaxed it for up to 12 steps, towards 0.12 eV/Å. Atoms tagged 0 stayed where the potentials put them, and those tagged 2 moved as one body. The undoped stacks' and crystalline oxides' values were calculated beforehand in the DFT code, with the same PAW files. A threshold shift is the vacuum step of a blank, which is the same stack with a layer of HfO₂, less this stack's.", "check_against_measurements": "This method missed its check: for six elements, differences between mean shifts were 0.32 V off, where 0.25 was allowed and predicting no change gives 0.44. That supports a large change's direction, and not its size. The other quantities are unchecked. No measured shift was compared for Be. No measured shift was compared for U.", "limits": "There is no silicon channel, gate metal or fixed charge, and the layer was put at the interface by hand. The potentials have no explicit long-range electrostatics. PET-MAD's energies favour large dipoles more than r²SCAN's do, so it probably exaggerates differences between layers. The slab's free faces can set its gap. The melt's height is fixed by an assumed volume for each oxide, which the added thickness mostly repeats.", "note": "This is one small glass. Its step scatters from glass to glass by 0.6 to 1.2 V, depending on the layer, so only the mean of many is a prediction. A state's shares are as the DFT code divides it among the atoms, and another division would give other shares.", "zero_of_the_shifts": "The blank only adds HfO₂ to HfO₂, which should shift nothing, yet its vacuum step lies 0.26 ± 0.05 V from that of the stack with no layer, for an unknown cause. So the zero of these shifts is unsure by about that much, and those from the blank were mostly more negative than the measured ones. This layer's mean shift is negative from the blank and positive from the stack with no layer, so the calculation doesn't show which way it moves a threshold.", "threshold_shift_of_all_cells_V": {"mean": -0.044, "standard_error": 0.062, "cells": 123, "mean_from_the_stack_with_no_layer": 0.228}, "r2SCAN": {"vacuum_step_hafnia_less_silica_eV": -1.659, "slab_gap_eV": 1.138, "highest_filled_state_shares": {"O": 0.95, "Si": 0.0, "Hf": 0.05, "Be": 0.0, "U": 0.0}, "lowest_empty_state_shares": {"O": 0.09, "Si": 0.0, "Hf": 0.0, "Be": 0.0, "U": 0.91}, "threshold_shift_V": 0.43, "largest_force_left_eV_per_angstrom": 0.103, "dopants": {"Be": {"effective_coordination_number": 2.89, "oxygen_bond_angstrom": 1.549, "share_of_its_oxygens_on_Si": 0.33, "share_of_its_oxygens_on_Hf": 0.5}, "U": {"effective_coordination_number": 4.46, "oxygen_bond_angstrom": 2.017, "share_of_its_oxygens_on_Si": 0.28, "share_of_its_oxygens_on_Hf": 0.52}}, "Si_O_Si_bridges": 41, "oxygens_on_one_Si": 14, "O_O_bonds": 0}, "structure_from_the_learned_potentials": {"cell_angstrom": [10.5, 10.5, 30.0], "elements": "O Si O O Si Si O O O O O Si O Si O Si O O Si O O O O Si Si O Si O Si O Si O O O Si Si O O Si O O O Si O Si O Si Si Si O O O Si Si O O O Si O O O O O O O Si O O O O O O O O O Hf Hf O O O O O O O O Hf O O O O O O O Hf O O O O O O Hf Hf O O O O Hf O Hf Hf O O O Hf Hf O O O O Hf O O O Hf O Hf O O O Hf Hf Hf O Hf O Hf O Hf Hf Hf Hf O O Hf Be O O O O O U U O O O U O O U O Be U U O O O O O O O O O", "tags": "1000001100100110001011011011110010101011100100010011000011100010000010102122111222221221122212122111122111111221111212211121222222222211112211111111111111111111111111111111", "positions_angstrom": [[8.305, 9.57, 9.665], [5.124, 1.172, 6.268], [5.323, 3.706, 8.606], [8.865, 1.651, 5.971], [7.66, 2.62, 6.49], [10.136, 1.412, 6.941], [9.213, 3.934, 10.099], [3.814, 0.329, 10.487], [8.237, 4.099, 6.238], [4.528, 6.225, 8.612], [0.061, 8.383, 12.279], [8.641, 9.618, 8.098], [7.549, 8.554, 5.247], [4.296, 2.76, 13.01], [3.313, 2.499, 14.31], [0.167, 6.698, 8.632], [8.772, 8.165, 7.396], [3.753, 8.69, 9.073], [2.878, 9.96, 9.488], [9.89, 0.076, 7.82], [5.961, 6.709, 13.861], [4.879, 1.209, 12.742], [0.75, 8.021, 7.836], [9.54, 7.346, 11.583], [1.616, 8.754, 11.979], [2.434, 0.303, 8.132], [7.177, 8.859, 10.604], [8.056, 8.008, 11.632], [2.315, 3.993, 11.039], [3.344, 4.621, 10.005], [5.025, 7.752, 8.657], [9.002, 6.321, 5.428], [5.902, 1.812, 10.322], [10.246, 2.674, 7.97], [9.365, 1.666, 11.962], [6.013, 2.256, 8.803], [2.761, 2.532, 17.197], [3.163, 4.462, 7.209], [10.285, 2.839, 9.613], [1.744, 5.032, 12.079], [6.232, 9.926, 11.372], [3.552, 1.296, 5.888], [1.809, 5.321, 6.907], [2.536, 7.549, 12.459], [9.44, 5.14, 6.456], [1.423, 5.681, 8.46], [2.34, 0.419, 6.522], [0.524, 5.922, 16.73], [8.935, 7.883, 5.788], [7.305, 10.165, 7.374], [1.709, 9.352, 10.447], [6.794, 5.064, 11.127], [4.047, 4.688, 8.601], [1.264, 8.144, 6.287], [5.156, 1.198, 7.906], [0.493, 4.634, 6.186], [6.224, 7.921, 9.714], [5.208, 0.659, 11.211], [9.995, 1.447, 10.488], [9.471, 5.82, 7.934], [0.996, 1.225, 6.116], [10.416, 8.448, 5.383], [7.171, 5.034, 15.945], [2.024, 6.709, 6.04], [6.22, 2.295, 5.778], [6.49, 9.203, 6.325], [7.465, 2.416, 8.094], [5.609, 8.139, 7.181], [10.15, 7.086, 10.09], [2.268, 9.375, 6.0], [1.992, 10.099, 12.911], [5.518, 10.246, 5.591], [4.557, 5.069, 24.703], [0.259, 5.067, 21.098], [7.042, 10.317, 22.936], [8.516, 3.318, 24.323], [10.377, 6.941, 20.444], [0.472, 3.414, 18.966], [6.621, 8.652, 18.482], [1.792, 3.314, 22.937], [4.559, 8.566, 24.7], [7.039, 3.319, 22.94], [9.764, 3.326, 22.735], [4.56, 1.568, 24.7], [3.993, 9.062, 14.834], [5.927, 5.069, 23.23], [4.517, 10.32, 22.743], [7.823, 2.157, 11.77], [9.655, 0.752, 13.231], [1.792, 6.814, 22.939], [2.117, 1.562, 24.75], [9.812, 1.57, 24.689], [9.86, 3.184, 12.642], [0.678, 5.065, 23.222], [3.174, 2.445, 20.075], [7.371, 8.569, 24.751], [2.116, 5.062, 24.752], [0.344, 1.588, 20.936], [8.375, 6.985, 20.13], [9.288, 3.156, 16.806], [1.744, 2.023, 18.824], [0.681, 8.564, 23.22], [4.513, 6.82, 22.745], [1.498, 6.918, 19.332], [0.505, 8.677, 21.162], [4.68, 7.016, 16.551], [2.279, 3.948, 15.566], [6.704, 9.574, 15.802], [2.982, 6.916, 18.094], [0.682, 1.564, 23.219], [7.372, 1.567, 24.75], [0.981, 2.256, 15.161], [8.926, 8.378, 16.392], [6.345, 10.288, 20.035], [4.878, 2.194, 17.357], [2.117, 8.566, 24.751], [9.848, 8.633, 18.835], [7.041, 6.817, 22.941], [1.794, 10.315, 22.934], [6.139, 6.726, 20.215], [8.207, 3.508, 19.515], [5.456, 3.53, 18.742], [9.81, 5.07, 24.696], [9.865, 3.378, 20.58], [9.812, 8.566, 24.691], [8.518, 6.816, 24.324], [4.512, 3.323, 22.745], [9.764, 6.819, 22.735], [7.37, 5.067, 24.753], [3.262, 3.314, 24.329], [8.518, 10.316, 24.321], [5.929, 1.567, 23.229], [9.768, 10.318, 22.735], [3.264, 10.314, 24.326], [1.008, 7.501, 16.658], [4.897, 3.203, 20.614], [5.888, 1.551, 21.036], [10.113, 10.256, 20.331], [3.264, 6.814, 24.329], [5.93, 8.568, 23.228], [0.187, 9.394, 17.003], [9.359, 0.245, 16.087], [5.982, 8.596, 21.052], [8.298, 7.476, 18.091], [2.407, 6.094, 12.932], [4.384, 6.623, 19.387], [7.914, 2.725, 14.432], [5.388, 3.875, 13.356], [4.392, 0.677, 15.994], [0.452, 4.94, 15.43], [9.582, 2.238, 14.915], [7.67, 4.095, 17.61], [1.661, 10.176, 15.869], [9.325, 5.936, 12.348], [1.267, 3.208, 10.098], [5.103, 9.148, 16.776], [6.726, 2.438, 16.79], [3.065, 5.427, 14.314], [5.209, 5.499, 14.931], [3.272, 2.904, 11.792], [8.265, 9.678, 15.896], [3.023, 0.235, 14.508], [8.16, 4.235, 11.944], [9.645, 5.878, 17.651], [8.245, 0.158, 20.008], [5.868, 4.973, 21.117], [2.03, 5.275, 17.224], [0.733, 0.243, 18.61], [4.461, 4.136, 16.116], [3.467, 8.933, 17.783], [6.913, 5.952, 18.404], [5.29, 0.5, 18.451]]}, "structure_after_r2SCAN": {"cell_angstrom": [10.5, 10.5, 30.0], "elements": "O Si O O Si Si O O O O O Si O Si O Si O O Si O O O O Si Si O Si O Si O Si O O O Si Si O O Si O O O Si O Si O Si Si Si O O O Si Si O O O Si O O O O O O O Si O O O O O O O O O Hf Hf O O O O O O O O Hf O O O O O O O Hf O O O O O O Hf Hf O O O O Hf O Hf Hf O O O Hf Hf O O O O Hf O O O Hf O Hf O O O Hf Hf Hf O Hf O Hf O Hf Hf Hf Hf O O Hf Be O O O O O U U O O O U O O U O Be U U O O O O O O O O O", "tags": "1000001100100110001011011011110010101011100100010011000011100010000010102122111222221221122212122111122111111221111212211121222222222211112211111111111111111111111111111111", "positions_angstrom": [[8.313, 9.566, 9.669], [5.124, 1.172, 6.268], [5.323, 3.706, 8.606], [8.865, 1.651, 5.971], [7.66, 2.62, 6.49], [10.136, 1.412, 6.941], [9.233, 3.9, 10.136], [3.825, 0.334, 10.476], [8.237, 4.099, 6.238], [4.528, 6.225, 8.612], [0.098, 8.332, 12.308], [8.641, 9.618, 8.098], [7.549, 8.554, 5.247], [4.396, 2.75, 12.971], [3.501, 2.511, 14.326], [0.167, 6.698, 8.632], [8.772, 8.165, 7.396], [3.753, 8.69, 9.073], [2.881, 9.96, 9.481], [9.89, 0.076, 7.82], [6.055, 6.64, 13.792], [4.923, 1.185, 12.718], [0.75, 8.021, 7.836], [9.557, 7.325, 11.588], [1.645, 8.726, 11.981], [2.434, 0.303, 8.132], [7.194, 8.832, 10.591], [8.08, 7.999, 11.631], [2.334, 3.974, 11.042], [3.358, 4.613, 10.013], [5.025, 7.752, 8.657], [9.002, 6.321, 5.428], [5.931, 1.804, 10.325], [10.246, 2.674, 7.97], [9.438, 1.634, 11.938], [6.013, 2.256, 8.803], [2.825, 2.497, 17.146], [3.163, 4.462, 7.209], [10.312, 2.813, 9.607], [1.758, 5.015, 12.08], [6.241, 9.895, 11.36], [3.552, 1.296, 5.888], [1.809, 5.321, 6.907], [2.582, 7.525, 12.437], [9.44, 5.14, 6.456], [1.423, 5.681, 8.46], [2.34, 0.419, 6.522], [0.618, 5.861, 16.647], [8.935, 7.883, 5.788], [7.305, 10.165, 7.374], [1.724, 9.357, 10.467], [6.907, 5.12, 11.068], [4.047, 4.688, 8.601], [1.264, 8.144, 6.287], [5.156, 1.198, 7.906], [0.493, 4.634, 6.186], [6.232, 7.9, 9.713], [5.233, 0.631, 11.183], [10.041, 1.408, 10.46], [9.471, 5.82, 7.934], [0.996, 1.225, 6.116], [10.416, 8.448, 5.383], [7.222, 5.022, 15.854], [2.024, 6.709, 6.04], [6.22, 2.295, 5.778], [6.49, 9.203, 6.325], [7.465, 2.416, 8.094], [5.609, 8.139, 7.181], [10.16, 7.084, 10.096], [2.268, 9.375, 6.0], [2.044, 10.064, 12.932], [5.518, 10.246, 5.591], [4.81, 5.056, 24.62], [0.435, 5.047, 21.014], [7.294, 10.305, 22.852], [8.769, 3.306, 24.239], [10.485, 6.927, 20.426], [0.659, 3.403, 18.893], [6.728, 8.59, 18.405], [2.045, 3.302, 22.854], [4.812, 8.554, 24.617], [7.292, 3.306, 22.857], [10.017, 3.314, 22.652], [4.813, 1.555, 24.617], [4.129, 9.116, 14.713], [6.18, 5.056, 23.147], [4.77, 10.307, 22.66], [7.892, 2.135, 11.762], [9.702, 0.678, 13.193], [2.045, 6.802, 22.856], [2.37, 1.55, 24.667], [10.064, 1.558, 24.606], [9.955, 3.105, 12.645], [0.931, 5.053, 23.139], [3.466, 2.382, 19.868], [7.624, 8.557, 24.668], [2.369, 5.05, 24.669], [0.578, 1.572, 20.816], [8.49, 6.94, 20.078], [9.357, 3.057, 16.774], [1.863, 1.959, 18.812], [0.934, 8.551, 23.136], [4.766, 6.808, 22.661], [1.608, 6.891, 19.284], [0.696, 8.66, 21.08], [4.82, 7.068, 16.469], [2.382, 3.879, 15.527], [6.786, 9.636, 15.771], [3.071, 6.868, 18.066], [0.935, 1.552, 23.136], [7.625, 1.554, 24.667], [1.162, 2.125, 15.049], [8.986, 8.351, 16.343], [6.512, 10.265, 19.986], [4.922, 2.182, 17.389], [2.37, 8.554, 24.667], [9.959, 8.577, 18.788], [7.294, 6.805, 22.857], [2.047, 10.303, 22.851], [6.253, 6.703, 20.136], [8.4, 3.492, 19.424], [5.704, 3.505, 18.685], [10.063, 5.058, 24.613], [10.046, 3.368, 20.496], [10.065, 8.554, 24.608], [8.77, 6.804, 24.24], [4.765, 3.311, 22.662], [10.017, 6.806, 22.652], [7.623, 5.055, 24.67], [3.515, 3.301, 24.246], [8.771, 10.304, 24.237], [6.182, 1.555, 23.145], [10.02, 10.306, 22.652], [3.517, 10.302, 24.243], [1.073, 7.446, 16.577], [5.122, 3.191, 20.571], [6.121, 1.547, 20.957], [10.286, 10.225, 20.27], [3.517, 6.801, 24.246], [6.183, 8.556, 23.145], [0.263, 9.339, 16.953], [9.466, 0.213, 16.034], [6.169, 8.572, 20.976], [8.425, 7.407, 18.034], [2.462, 6.071, 12.898], [4.487, 6.504, 19.321], [8.039, 2.612, 14.428], [5.531, 3.847, 13.263], [4.398, 0.636, 16.036], [0.546, 4.833, 15.376], [9.724, 2.157, 14.857], [7.731, 4.013, 17.53], [1.758, 10.059, 15.812], [9.328, 5.905, 12.343], [1.289, 3.184, 10.106], [5.214, 9.133, 16.756], [6.721, 2.433, 16.664], [3.173, 5.401, 14.262], [5.286, 5.459, 14.882], [3.306, 2.909, 11.818], [8.348, 9.659, 15.858], [3.09, 0.241, 14.498], [8.169, 4.205, 11.941], [9.73, 5.81, 17.544], [8.413, 0.109, 19.948], [6.092, 4.951, 21.04], [2.123, 5.249, 17.157], [0.86, 0.186, 18.524], [4.516, 4.155, 16.131], [3.587, 8.888, 17.778], [7.046, 5.886, 18.339], [5.442, 0.46, 18.388]]}, "run_times": ["melt and quench of 2 cells with the learned potential PET-MAD, 64 runs (172 atoms): 2,895 to 4,950 s each on 4 vCPUs (AMD EPYC, Intel Xeon).", "r²SCAN relaxation, 128 runs (172 atoms): 465 to 4,455 s each on 16 vCPUs (AMD EPYC, Intel Xeon).", "HSE06 single point, 4 runs (172 atoms): 569 to 924 s each on 16 vCPUs (AMD EPYC)."]}